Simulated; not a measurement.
{"series": "Reduction of Ti(IV) with 2 × fluoride, at a net charge of q, to Ti(III), with a proton for each electron", "what_changes": "the net charge q, by protons", "about": "These values are gathered from the members' own records, and the series may have further members that aren't given here. A pair of members is compared in the methods that have both. The methods disagree on it if two put it in opposite orders, each by more than any stated margin, and it's otherwise too close to tell if one is within that margin. Signs are counted likewise. A percentage is null where the mean size is within the margin. Agreement between methods doesn't show that they're right.", "quantities": [{"quantity": "standard potential against the hydrogen electrode, in V, with 12 outer waters", "methods_and_checks": ["Single points in def2-TZVPD and SMD water, with any CCSD(T) in a local approximation (DLPNO) and near its basis limit, on B3LYP-D4's structures and vibrations of the lowest forms that a learned potential proposed, at 25 °C. Any CCSD(T) has ωB97M-V's outer waters. All methods share their arrangements, which scatter by about 6 kJ/mol a solute, so small differences between members may be chance. Against 76 potentials that were measured, or follow from measured constants, ωB97M-V's values with 12 outer waters were 0.20 V off on average (34% of their mean size), with a mean error of +0.12. The other methods' average misses were: PBE0-D3(BJ) 0.19, r²SCAN-D4 0.31, CCSD(T) 0.08 (on 12). Between like-charged cases that differ only in the ion or the ligand, the 104 changes were off by 35% of their measured mean size, and 96% of the 83 of 0.2 V or more had the right sign. Within one oxidation state, the 46 changes were off by 14% of their measured mean size, and 100% of the 35 of 0.2 V or more had the right sign. The check of ωB97M-V, whose marks were 0.3 V, 50% and 85%, was passed."], "members": [{"member": "q = 0", "note": "[TiF₂(OH)₂(H₂O)₂] + H⁺ + e⁻ ⇌ [TiF₂(OH)(H₂O)₃].", "ωB97M-V": 0.04, "PBE0-D3(BJ)": -0.1, "r²SCAN-D4": -0.65}, {"member": "q = −1", "note": "[TiF₂(OH)₃(H₂O)]⁻ + H⁺ + e⁻ ⇌ [TiF₂(OH)₂(H₂O)₂]⁻.", "ωB97M-V": -0.04, "PBE0-D3(BJ)": -0.19, "r²SCAN-D4": -0.74}, {"member": "q = −2", "note": "[TiOF₂(OH)₂]²⁻ + H₂O + H⁺ + e⁻ ⇌ [TiF₂(OH)₃(H₂O)]²⁻.", "ωB97M-V": -0.44, "PBE0-D3(BJ)": -0.68, "r²SCAN-D4": -1.12}], "agreement": {"margin": 0.05, "all methods": {"on_each_member's_sign": {"agree": 1, "disagree": 0, "too_close_to_tell": 2}, "on_each_pair's_order": {"agree": 3, "disagree": 0}}, "PBE0-D3(BJ) against ωB97M-V": {"on_each_member's_sign": {"agree": 1, "disagree": 0, "too_close_to_tell": 2}, "on_each_pair's_order": {"agree": 3, "disagree": 0}, "mean_difference": -0.177, "mean_absolute_difference_as_percent_of_the_mean_size": 101.9, "mean_absolute_difference_in_changes_between_members_as_percent_of_their_mean_size": 20.8}, "r²SCAN-D4 against ωB97M-V": {"on_each_member's_sign": {"agree": 1, "disagree": 0, "too_close_to_tell": 2}, "on_each_pair's_order": {"agree": 3, "disagree": 0}, "mean_difference": -0.69, "mean_absolute_difference_as_percent_of_the_mean_size": 398.1, "mean_absolute_difference_in_changes_between_members_as_percent_of_their_mean_size": 4.2}}}, {"quantity": "standard potential against the hydrogen electrode, in V, with no outer waters", "methods_and_checks": ["Single points in def2-TZVPD and SMD water, with any CCSD(T) in a local approximation (DLPNO) and near its basis limit, on B3LYP-D4's structures and vibrations of the lowest forms that a learned potential proposed, at 25 °C. Each species' form was chosen by ωB97M-V, allowing for outer waters, and so needn't be its lowest without them, or in another method. Against 76 potentials that were measured, or follow from measured constants, ωB97M-V's values with no outer waters were 0.47 V off on average (83% of their mean size), with a mean error of +0.43. The other methods' average misses were: PBE0-D3(BJ) 0.36, r²SCAN-D4 0.27, LC-ωPBE-D3(BJ) 0.44, CCSD(T) 0.29 (on 12). Between like-charged cases that differ only in the ion or the ligand, the 104 changes were off by 29% of their measured mean size, and 99% of the 83 of 0.2 V or more had the right sign. Within one oxidation state, the 46 changes were off by 18% of their measured mean size, and 100% of the 35 of 0.2 V or more had the right sign. The check of ωB97M-V, whose marks were 0.3 V, 50% and 85%, was missed."], "members": [{"member": "q = 0", "note": "[TiF₂(OH)₂(H₂O)₂] + H⁺ + e⁻ ⇌ [TiF₂(OH)(H₂O)₃].", "ωB97M-V": -0.19, "PBE0-D3(BJ)": -0.36, "r²SCAN-D4": -0.89, "LC-ωPBE-D3(BJ)": -0.11}, {"member": "q = −1", "note": "[TiF₂(OH)₃(H₂O)]⁻ + H⁺ + e⁻ ⇌ [TiF₂(OH)₂(H₂O)₂]⁻.", "ωB97M-V": -0.37, "PBE0-D3(BJ)": -0.53, "r²SCAN-D4": -1.05, "LC-ωPBE-D3(BJ)": -0.28}, {"member": "q = −2", "note": "[TiOF₂(OH)₂]²⁻ + H₂O + H⁺ + e⁻ ⇌ [TiF₂(OH)₃(H₂O)]²⁻.", "ωB97M-V": -0.78, "PBE0-D3(BJ)": -1.01, "r²SCAN-D4": -1.45, "LC-ωPBE-D3(BJ)": -0.78}], "agreement": {"margin": 0.05, "all methods": {"on_each_member's_sign": {"agree": 3, "disagree": 0}, "on_each_pair's_order": {"agree": 3, "disagree": 0}}, "PBE0-D3(BJ) against ωB97M-V": {"on_each_member's_sign": {"agree": 3, "disagree": 0}, "on_each_pair's_order": {"agree": 3, "disagree": 0}, "mean_difference": -0.187, "mean_absolute_difference_as_percent_of_the_mean_size": 41.8, "mean_absolute_difference_in_changes_between_members_as_percent_of_their_mean_size": 11.9}, "r²SCAN-D4 against ωB97M-V": {"on_each_member's_sign": {"agree": 3, "disagree": 0}, "on_each_pair's_order": {"agree": 3, "disagree": 0}, "mean_difference": -0.683, "mean_absolute_difference_as_percent_of_the_mean_size": 153.0, "mean_absolute_difference_in_changes_between_members_as_percent_of_their_mean_size": 5.1}, "LC-ωPBE-D3(BJ) against ωB97M-V": {"on_each_member's_sign": {"agree": 3, "disagree": 0}, "on_each_pair's_order": {"agree": 3, "disagree": 0}, "mean_difference": 0.0567, "mean_absolute_difference_as_percent_of_the_mean_size": 12.7, "mean_absolute_difference_in_changes_between_members_as_percent_of_their_mean_size": 15.3}}}]}